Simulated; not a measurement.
{"formula": "CrNpOS2", "space_group": "C2/m", "property": "electric field gradients and quadrupole couplings", "method": {"name": "r²SCAN", "program": "dft", "known_error": "In our tests on 74 crystals, none a known magnet or with a U, 83 quadrupole couplings lay typically 10% from the measured ones, but small ones can be far off, and in four salts with nearly degenerate d orbitals Fe's Mössbauer splittings were mostly 1.6 to 3 times too large."}, "notes": ["The gradients are for atoms at rest. Vzz is the tensor's principal value of largest size. A coupling is the size of eQVzz/h, for the isotope's tabulated quadrupole moment Q (Stone, IAEA, INDC(NDS)-0833, 2021). A site's number counts its element's sites in the structure's order.", "Spin–orbit coupling is left out, which can move the gradients at and beside Np. In our tests it moved some heavy elements' by next to nothing, and Bi's in Bi₂Se₃ by over half.", "The gradients are those of the magnetic state, whose order, uneven filling of the orbitals or slight distortion can give a site a gradient or an asymmetry that the structure's symmetry forbids. Where it makes a site's atoms differ, the largest is given. An NQR line leaves out the hyperfine field of that order, which would split it.", "The remaining notes are on the crystal's structure and ground state.", "A partly filled 5f shell has several states in r²SCAN, and a calculation can end in one that is up to 0.1 eV per atom above the lowest, with another gap and another ranking of the magnetic orders.", "The ground state's moments on neptunium are the spins alone, without the orbital moments that spin–orbit coupling brings. The real moments on neptunium, and their order, may be quite different, or they may vanish.", "r²SCAN puts the filled 5f levels of neptunium too high and the empty ones too low, which can close a gap, and then makes its magnetic order unreliable.", "r²SCAN can give a metal moments that are too large, or that the real one lacks, and can choose the wrong order."], "caution": "The crystal's structure or ground state is in some doubt; see the notes after the results.", "values": {"sites": {"Cr1": {"Vzz_1e21_V_per_m2": 2.07, "asymmetry": 0.75, "isotope": "53Cr", "quadrupole_coupling_size_MHz": 7.5, "highest_NQR_line_MHz": 4.09}, "Cr2": {"Vzz_1e21_V_per_m2": -6.65, "asymmetry": 0.08, "isotope": "53Cr", "quadrupole_coupling_size_MHz": 24.1, "highest_NQR_line_MHz": 12.1}, "Np": {"Vzz_1e21_V_per_m2": null}, "O": {"Vzz_1e21_V_per_m2": 3.47, "asymmetry": 0.41, "Vzz_axis": "towards a neighbouring Cr", "isotope": "17O", "quadrupole_coupling_size_MHz": 2.15, "highest_NQR_line_MHz": 0.625}, "S1": {"Vzz_1e21_V_per_m2": -3.62, "asymmetry": 0.36, "isotope": "33S", "quadrupole_coupling_size_MHz": 6.07, "highest_NQR_line_MHz": 3.1}, "S2": {"Vzz_1e21_V_per_m2": -4.88, "asymmetry": 0.55, "isotope": "33S", "quadrupole_coupling_size_MHz": 8.18, "highest_NQR_line_MHz": 4.29}}}, "structure": {"cell": {"a": 11.417, "b": 3.665, "c": 7.923, "beta": 90.89}, "sites": [["Cr", "2a", 0, 0, 0], ["Cr", "2d", 0, 0.5, 0.5], ["Np", "4i", 0.2341, 0, 0.2898], ["O", "4i", 0.3335, 0, 0.5612], ["S", "4i", 0.0453, 0, 0.6983], ["S", "4i", 0.3619, 0, 0.9678]], "relaxed_in": "r²SCAN", "starting_structure": "a calculated one from the Open Quantum Materials Database"}, "ground_state": {"method": "r²SCAN", "program": "dft", "energy_above_hull_meV_per_atom": 0, "magnetic_order": "ferrimagnetic", "kind_of_order_is_decided_in_this_method": false}, "notes_on_the_results": {"notes": ["In 10²¹ V/m², Vzz comes out as +37.9 (asymmetry 0.29) at Np. That isn't given as a value, since the f shell may be partly filled, and this calculation can't be relied on for which of its orbitals are filled.", "By Löwdin's projections, O's p orbital along the axis of Vzz holds 1.60 electrons, and the two across it 1.65 each on average. These counts move charge from anions to cations, so they compare only between sites with like neighbours, and to about 0.03 electron. In our tests an imbalance of under 0.2 electron followed the gradient poorly.", "At Cr1, Cr2, S1 and S2, a coarser mesh of k-points may change the gradient by up to a quarter, or by 0.04 × 10²¹ V/m² where it is small.", "The remaining notes are on the crystal's structure and ground state.", "The magnetic order is undecided, since the lowest states are too close to rank with confidence.", "The ground state's bands, in r²SCAN, touch or overlap only slightly, and that functional can close a real gap.", "Spin–orbit coupling takes the ground state's density of states at the Fermi level from 0.03 to 0.13 per eV per atom."]}, "run_times": {"this_property": ["r²SCAN single point with electric field gradients, 2 runs (10 atoms, spin-polarised): 65 s (1,152 k-points) and 1.9 min (2,592 k-points) on 16 vCPUs (AMD EPYC).", "r²SCAN single point (10 atoms, 588 k-points, spin-polarised): 96 s on 16 vCPUs (Intel Xeon).", "Together these used 74 vCPU-minutes."]}}